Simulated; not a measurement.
{"formula": "K2TlInBr4", "space_group": "P2/m", "property": "effective masses", "method": {"name": "r²SCAN+rVV10 without spin–orbit coupling or phonons, as the bare bands' conductivity masses, averaged over each edge's carriers at 300 K", "program": "The DFT code and BoltzTraP2 26.3.1", "known_error": "We have no test on bands as narrow as its holes', whose masses depend strongly on the functional, and whose real carriers often hop as small polarons, while in our tests the electrons' masses of 12 semiconductors were 8% off HSE06's."}, "notes": ["A carrier's mass is the harmonic mean over directions.", "The distance to the next band is the least at one k-point, among the states within 0.1 eV of the edge.", "Spin–orbit coupling on its heavy atoms can change the masses markedly.", "Coordinates of k are in the reciprocal axes of the conventional cell.", "The remaining notes are on the crystal's structure and ground state.", "Without spin–orbit coupling, the gap in r²SCAN+rVV10 of a halide of Tl or Pb is typically about 10% too narrow.", "With spin–orbit coupling a gap in r²SCAN+rVV10 is usually too narrow, so it needn't be nearer the real one than the gap without."], "structure": {"cell": {"a": 8.001, "b": 4.622, "c": 8.123, "beta": 109.18}, "sites": [["K", "1a", 0, 0, 0], ["K", "1e", 0.5, 0.5, 0], ["Tl", "1f", 0, 0.5, 0.5], ["In", "1g", 0.5, 0, 0.5], ["Br", "2m", 0.253, 0, 0.7567], ["Br", "2n", 0.2487, 0.5, 0.2437]], "relaxed_in": "r²SCAN+rVV10", "starting_structure": "a calculated one from the Alexandria database"}, "values": {"electron_mass_mₑ": 0.45, "electron_masses_by_direction_mₑ": {"along b": 0.38, "along a": 0.38, "normal to the ab plane": 0.67}, "electron_density_of_states_mass_mₑ": 0.45, "effective_density_of_conduction_states_at_300_K_per_cm3": 7.5e+18, "conduction_bottom_at": "zone-boundary point k = (0, 0, 0.5)", "distance_to_the_next_conduction_band_eV": 0.49, "hole_mass_mₑ": 4.1, "hole_masses_by_direction_mₑ": {"at 4° from the normal to the ab plane": 2.5, "at 4° from a": 6.1, "along b": 6.5}, "hole_density_of_states_mass_mₑ": 8.0, "effective_density_of_valence_states_at_300_K_per_cm3": 5.7e+20, "valence_top_at": "zone-boundary point k = (0, 0, 0.5)", "distance_to_the_next_valence_band_eV": 0.62}, "ground_state": {"method": "r²SCAN+rVV10", "program": "dft", "energy_above_hull_meV_per_atom": 33, "magnetic_order": "none"}, "run_times": {"this_property": ["r²SCAN+rVV10 single point with band energies, 5 runs (8 atoms, 32 k-points): from 4 s (bands at 63 k-points) to 21 s (bands at 320 k-points) on 16 vCPUs, summing to 53 s.", "r²SCAN+rVV10 single point with band energies (8 atoms, 32 k-points, bands at 48 k-points): 16 s on 4 vCPUs (Intel Xeon).", "BoltzTraP2, band interpolation and Boltzmann transport (8 atoms, 3 bands, 630 irreducible k-points): 26 s on 4 vCPUs (Intel Xeon).", "Together these used 17 vCPU-minutes."]}}